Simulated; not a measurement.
{"formula": "Ba5La", "space_group": "P2/m", "property": "electric field gradients and quadrupole couplings", "method": {"name": "r²SCAN", "program": "dft", "known_error": "In our tests on 74 crystals, none a known magnet or with a U, 83 quadrupole couplings lay typically 10% from the measured ones, but small ones can be far off, and in four salts with nearly degenerate d orbitals Fe's Mössbauer splittings were mostly 1.6 to 3 times too large."}, "notes": ["The gradients are for atoms at rest. Vzz is the tensor's principal value of largest size. A coupling is the size of eQVzz/h, for the isotope's tabulated quadrupole moment Q (Stone, IAEA, INDC(NDS)-0833, 2021). A site's number counts its element's sites in the structure's order.", "The gradients are those of the magnetic state, whose order, uneven filling of the orbitals or slight distortion can give a site a gradient or an asymmetry that the structure's symmetry forbids. Where it makes a site's atoms differ, the largest is given. An NQR line leaves out the hyperfine field of that order, which would split it.", "The remaining notes are on the crystal's structure and ground state.", "r²SCAN can give a metal moments that are too large, or that the real one lacks, and can choose the wrong order."], "caution": "Some of these results are doubtful; see the notes after them.", "values": {"sites": {"Ba1": {"Vzz_1e21_V_per_m2": null}, "Ba2": {"Vzz_1e21_V_per_m2": null}, "Ba3": {"Vzz_1e21_V_per_m2": null}, "Ba4": {"Vzz_1e21_V_per_m2": null}, "Ba5": {"Vzz_1e21_V_per_m2": null}, "Ba6": {"Vzz_1e21_V_per_m2": null}, "La": {"Vzz_1e21_V_per_m2": 2.09, "asymmetry": 0.71, "Vzz_axis": "along a", "isotope": "139La", "quadrupole_coupling_size_MHz": 10.4, "highest_NQR_line_MHz": 2.12}}}, "structure": {"cell": {"a": 11.365, "b": 4.733, "c": 14.154, "beta": 109.16}, "sites": [["Ba", "1a", 0, 0, 0], ["Ba", "1c", 0, 0, 0.5], ["Ba", "2m", 0.3048, 0, 0.3231], ["Ba", "2m", 0.3111, 0, 0.8196], ["Ba", "2n", 0.3348, 0.5, 0.0794], ["Ba", "2n", 0.3435, 0.5, 0.5819], ["La", "2n", 0.0068, 0.5, 0.7603]], "relaxed_in": "r²SCAN", "starting_structure": "a calculated one from the Alexandria database"}, "ground_state": {"method": "r²SCAN", "program": "dft", "energy_above_hull_meV_per_atom": 89, "magnetic_order": "antiferromagnetic"}, "notes_on_the_results": {"notes": ["In 10²¹ V/m², Vzz comes out as +0.99 (asymmetry 0.17) at Ba1, −3.94 (asymmetry 0.31) at Ba2, −2.09 (asymmetry 0.30) at Ba3, +2.41 (asymmetry 0.53) at Ba4, −2.75 (asymmetry 0.23) at Ba5 and −3.56 (asymmetry 0.42) at Ba6. That isn't given as a value, since it changes much with the k-points.", "At La, a coarser mesh of k-points changes the gradient by 19%.", "The remaining notes are on the crystal's structure and ground state.", "The crystal's relaxation began in space group Cmmm with 6 atoms in the primitive cell, and didn't keep that symmetry."]}, "run_times": {"this_property": ["r²SCAN single point with electric field gradients, with its SCF unconverged, 2 runs (24 atoms, 140 k-points, spin-polarised): 21 to 39 min each on 16 vCPUs (AMD EPYC).", "r²SCAN single point with electric field gradients (24 atoms, 140 k-points, spin-polarised): 21 min on 32 vCPUs (AMD EPYC).", "r²SCAN single point with electric field gradients (24 atoms, 72 k-points, spin-polarised): 45 min on 16 vCPUs (AMD EPYC).", "Together these used 39 vCPU-hours."]}}